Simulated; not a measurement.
{"formula": "Rb2PuZrTe4", "space_group": "P2/m", "property": "orbital make-up of the electronic states", "method": {"name": "r²SCAN+rVV10, with Löwdin's projections of the states", "program": "our DFT code", "known_error": "In our tests on 61 crystals, our DFT code and VASP agreed within 0.05 eV on a centre and 1 point on a share nine times in ten, but another choice of orbitals often changes a share by 10 to 60% of itself, and typically moves a centre by 0.1 eV, or by 0.3 for an early metal's d and 0.7 for a metal's p."}, "notes": ["Our DFT code projects the states on free atoms' orbitals, made orthogonal by Löwdin's method, and our own script averages over energy, so counts and shares are approximate.", "A shell's centre is the mean energy of the middle 80% of its filled states, over all its element's atoms, and its marks are the means around their 10% and 90% points. Its count includes its share of the bonds, so a formally empty shell has one too.", "Energies are from the Fermi level, and states are counted down to −12 eV, or −17 for Rb 4p, Pu 6d, Zr 4d, Te 5s and Te 5p. A shell may have gaps between its marks, so its centre is a mean and needn't be a level. Weight in a distant band can pull a mark far out, and the centre too.", "In reality the 5f states of Pu are much changed by spin–orbit coupling and by correlation, which are left out, so their figures are only a rough guide.", "Densities of states are of both spins, and are converged to about 5%, except beside narrow peaks and in dips. Those at the Fermi level are averaged over about 0.1 eV, so beside a steep edge they take in its tail.", "The empty d shell of Rb isn't projected on, though those of Ca, Sr and Ba are. So the other atoms' figures take in part of that weight, and can read up to about a fifth higher than they would beside one of those three.", "The rest of the states lies in shells that aren't named, such as most elements' outer s, or in no orbital, as between the atoms. Most metals' empty p shells aren't projected on, so their neighbours' counts and shares take in part of that weight.", "The d shell of Pu is wide enough to take in part of the neighbours' states, so its weight in the filled states and at the Fermi level can be too high.", "These states are calculated without spin–orbit coupling, which would split Rb 4p and Te 5p.", "The remaining notes are on the crystal's structure and ground state.", "A partly filled 5f shell has several states in r²SCAN, and a calculation can end in one that is up to 0.1 eV per atom above the lowest, with another gap and another ranking of the magnetic orders. In our tests, r²SCAN's volumes for metals with moments on plutonium ran from 6% too small to 10% too large.", "The ground state's moments on plutonium are the spins alone, without the orbital moments that spin–orbit coupling brings. The real moments on plutonium, and their order, may be quite different, and in many such metals they vanish.", "DFT can miss strong correlation in the 5f bands of plutonium, so the real states at the Fermi level may be quite different.", "r²SCAN+rVV10 can give a metal moments that are too large, or that the real one lacks, and can choose the wrong order."], "caution": "The crystal's structure or ground state is in some doubt; see the notes after the results.", "values": {"filled_shells": {"Rb 4p": {"electrons_per_atom": 6.0, "centre_eV": -12.51, "lower_mark_eV": -12.8, "upper_mark_eV": -11.9}, "Pu 6d": {"electrons_per_atom": 2.1, "centre_eV": null, "lower_mark_eV": null, "upper_mark_eV": -1.9}, "Pu 5f": {"electrons_per_atom": 5.5, "centre_eV": -0.95, "lower_mark_eV": -2.0, "upper_mark_eV": -0.2}, "Zr 4d": {"electrons_per_atom": 2.8, "centre_eV": -2.83, "lower_mark_eV": null, "upper_mark_eV": -0.2}, "Te 5s": {"electrons_per_atom": 1.7, "centre_eV": -11.34, "lower_mark_eV": -12.2, "upper_mark_eV": -10.5}, "Te 5p": {"electrons_per_atom": 4.7, "centre_eV": -2.98, "lower_mark_eV": -4.2, "upper_mark_eV": -1.9}}, "states_at_the_fermi_level_per_eV_per_atom": 0.48, "mean_states_per_eV_per_atom_in_ranges_from_the_fermi_level": {"−1.5 to 0 eV": 0.49, "−0.3 to 0 eV": 0.66, "0 to 0.3 eV": 0.41, "0 to 1.5 eV": 0.6}, "shares_at_the_fermi_level_percent": {"Pu 5f": 56, "Zr 4d": 28, "Te 5p": 8, "Pu 6d": 5, "the rest": 3}, "states_at_the_fermi_level_per_eV_per_atom_of_its_element": {"Pu 6d": 0.2, "Pu 5f": 2.12, "Zr 4d": 1.07, "Te 5s": 0.004, "Te 5p": 0.072}}, "structure": {"cell": {"a": 7.624, "b": 4.386, "c": 8.874, "beta": 106.39}, "sites": [["Rb", "1a", 0, 0, 0], ["Rb", "1e", 0.5, 0.5, 0], ["Pu", "1f", 0, 0.5, 0.5], ["Zr", "1g", 0.5, 0, 0.5], ["Te", "2m", 0.2517, 0, 0.7047], ["Te", "2n", 0.2827, 0.5, 0.3027]], "relaxed_in": "r²SCAN+rVV10", "starting_structure": "a calculated one from the Alexandria database"}, "ground_state": {"method": "r²SCAN+rVV10", "program": "our DFT code", "energy_above_hull_meV_per_atom": 24, "magnetic_order": "ferromagnetic", "kind_of_order_is_decided_in_this_method": false}, "notes_on_the_results": {"notes": ["Part of Pu 6d lies far down, among the s bands, which pull its lower mark down to −11.4 eV, and can pull its centre too, which comes out at −4.41 eV, so neither is given as a value.", "Part of Zr 4d lies far down, among the s bands, which pull its lower mark down to −6.7 eV, so that isn't given as a value.", "Within 1.5 eV of the Fermi level the density of states, per eV and atom and averaged over about 0.1 eV, is highest (1.15) at −1.05 eV. It stays above half of that from −1.18 to −0.93 eV. Within 1.5 eV of the Fermi level it is lowest (0.057) at −0.80 eV.", "The remaining notes are on the crystal's structure and ground state.", "The magnetic order is undecided, since the lowest states are too close to rank with confidence."]}, "run_times": {"this_property": ["Our DFT code, r²SCAN+rVV10 single point with density of states (8 atoms, 160 k-points, 1,080-point k-mesh for the density of states, spin-polarised): 3.9 min on 16 vCPUs (Intel Xeon)."]}}